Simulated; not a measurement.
{"formula": "Zr3CoNiRhAl3", "space_group": "P-6", "property": "relaxed structure and formation energy", "method": {"name": "r²SCAN", "program": "dft", "known_error": "On magnetic metals in our tests, it missed measured formation enthalpies by 0.08 eV per atom and volumes by 2% on average. Its competing phases and elements may have used any of our builds. Put on one zero, their energies agreed within 0.13 meV per atom in nine of ten, but about one magnetic run in fifty ended in another state."}, "notes": ["A learned potential took the relaxation's first steps, and DFT finished it. No distortion of lower symmetry was looked for, except any that an order of spins or orbitals brings, so the crystal may be unstable against one.", "The hull is built from a list of measured and predicted phases of these elements, in the same method. Most of those were relaxed by a learned potential and then loosely by DFT, which in a few left the potential's cell as it was.", "In our tests the cohesive energies of 22 transition metals missed by 0.4 eV per atom on average, and a compound carries its elements' errors in proportion.", "The states at the Fermi level are averaged over about 0.1 eV.", "Our list of phases has no other structure of this formula, so none was compared.", "r²SCAN puts the magnetic metals Cr, Fe and Co too low in energy beside many of their compounds, so one that has been made can seem unstable, most of all where that element is among its competing phases. In our tests, the formation energies of CoSb, Co₂P, Zr₂Co, HfCo₂, FeGe, FeSi and Cr₃Si lay about 0.1 to 0.2 eV per atom above measured ones, but those of Pt's alloys with Cr or Fe (CrPt₃, FePt, FePt₃ and Fe₃Pt) lay about as far below.", "r²SCAN can give a metal moments that are too large, or that the real one lacks, and can choose the wrong order."], "caution": "Some of these results are doubtful; see the notes after them.", "structure": {"cell": {"a": 7.037, "c": 3.407}, "sites": [["Zr", "3j", 0.3247, 0.0712, 0], ["Co", "1b", 0, 0, 0.5], ["Ni", "1c", "1/3", "2/3", 0], ["Rh", "1f", "2/3", "1/3", 0.5], ["Al", "3k", 0.0864, 0.6669, 0.5]], "relaxed_in": "r²SCAN", "before_relaxation": {"source": "a calculated one from the Open Quantum Materials Database", "space_group": "P-6", "cell": {"a": 7.027, "c": 3.452}, "sites": [["Zr", "3j", 0.322, 0.0706, 0], ["Co", "1b", 0, 0, 0.5], ["Ni", "1c", "1/3", "2/3", 0], ["Rh", "1f", "2/3", "1/3", 0.5], ["Al", "3k", 0.0846, 0.6667, 0.5]]}}, "values": {"formation_energy_eV_per_atom": -0.714, "energy_above_hull_meV_per_atom": 2, "cohesive_energy_eV_per_atom": 5.45, "band_gap_eV": 0.0, "states_at_fermi_level_per_eV_per_atom": 0.51, "unenhanced_sommerfeld_coefficient_mJ_per_K2_per_mol_of_atoms": 1.19, "density_g_per_cm3": 6.54, "volume_Å3_per_atom": 16.24, "magnetic_order": "ferromagnetic", "kind_of_order_is_decided_in_this_method": false, "net_moment_μB_per_formula_unit": 0.63, "dimensions_of_bonding": 3, "is_polar": false, "nearest_neighbours_Å": {"Ni–Al": 2.43, "Zr–Co": 2.69, "Rh–Al": 2.7}, "neighbours": {"Zr": "2 Co at 2.69 Å, 2 Rh at 2.77 Å, 1 Ni at 2.88 Å, 6 Al (2 at 2.96, 2 at 3.01 and 2 at 3.06 Å) and 2 Zr at 3.41 Å", "Co": "6 Zr at 2.69 Å and 3 Al at 2.70 Å", "Ni": "6 Al at 2.43 Å and 3 Zr at 2.88 Å", "Rh": "3 Al at 2.70 Å and 6 Zr at 2.77 Å", "Al": "2 Ni at 2.43 Å (89° apart), 1 Co at 2.70 Å, 1 Rh at 2.70 Å, 6 Zr (2 at 2.96, 2 at 3.01 and 2 at 3.06 Å) and 2 Al at 3.01 Å"}, "shortest_distances_of_other_pairs_Å": {"Co–Co": 3.41, "Ni–Ni": 3.41, "Rh–Rh": 3.41}, "lowest_mixture_of_other_formulas": [{"formula": "Zr3NiRh2Al3", "space_group": "P-62m", "share_of_atoms": 0.5, "formation_energy_eV_per_atom": -0.845, "structure_is_from": "OQMD"}, {"formula": "Zr3Co2NiAl3", "space_group": "P-62m", "share_of_atoms": 0.5, "formation_energy_eV_per_atom": -0.588, "structure_is_from": "OQMD"}], "energy_above_that_mixture_meV_per_atom": 2}, "notes_on_the_results": {"notes": ["The formation energy is relative to ω-Zr (lower in r²SCAN than its usual form), ferromagnetic fcc Co (lower in r²SCAN than its usual form), ferromagnetic fcc Ni, fcc Rh and fcc Al.", "The magnetic order is undecided, since the lowest states are too close to rank with confidence."]}, "run_times": {"relaxation_and_ground_state": ["The learned potential PET-OMat, first guess at the structure, which DFT may not use (9 atoms): 7 s on 4 vCPUs (AMD EPYC).", "r²SCAN single point, 5 runs (9 atoms): from 9 s (250 k-points, light settings) to 23 s (360 k-points, spin-polarised, light settings) on 4 vCPUs (AMD EPYC), summing to 83 s.", "r²SCAN single point, 9 runs (spin-polarised): from 10 s (9 atoms, 576 k-points, light settings) to 3.9 min (36 atoms, 192 k-points) on 16 vCPUs (AMD EPYC), summing to 9.4 min.", "r²SCAN relaxation, 5 runs (spin-polarised): from 22 s (9 atoms, 735 k-points, 4 steps) to 3.4 min (36 atoms, 64 k-points, 5 steps) on 16 vCPUs (AMD EPYC), summing to 5.7 min.", "r²SCAN single point (18 atoms, 5×5×5 k-mesh, spin-polarised, light settings): 28 s on 16 vCPUs (AMD EPYC).", "r²SCAN single point with band energies (9 atoms, 768 k-points, bands at 204 k-points, spin-polarised): 30 s on 16 vCPUs (AMD EPYC).", "Together these used 4.4 vCPU-hours."]}}